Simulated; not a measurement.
{"formula": "TiPt2Zn2", "space_group": "C2/m", "property": "electric field gradients and quadrupole couplings", "method": {"name": "r²SCAN", "program": "dft", "known_error": "These runs use's own PAW data, which differ from the ground state's."}, "notes": ["The gradients are for atoms at rest. Vzz is the tensor's principal value of largest size. A coupling is the size of eQVzz/h, for the isotope's tabulated quadrupole moment Q (Stone, IAEA, INDC(NDS)-0833, 2021).", "Spin–orbit coupling is left out, which can move the gradients at and beside Pt. In our tests it moved some heavy elements' by next to nothing, and Bi's in Bi₂Se₃ by over half.", "We haven't compared a gradient at Pt with measurement, so the known error doesn't cover it."], "caution": "Some of these results are doubtful; see the notes after them.", "structure": {"cell": {"a": 8.415, "b": 3.885, "c": 6.118, "beta": 132.91}, "sites": [["Ti", "2a", 0, 0, 0], ["Pt", "4i", 0.4102, 0, 0.1961], ["Zn", "4i", 0.1921, 0, 0.5997]], "relaxed_in": "r²SCAN", "starting_structure": "a calculated one from the Alexandria database"}, "values": {"sites": {"Ti": {"Vzz_1e21_V_per_m2": 6.36, "asymmetry": 0.04, "isotope": "49Ti", "quadrupole_coupling_size_MHz": 38.0, "highest_NQR_line_MHz": 8.14}, "Pt": {"Vzz_1e21_V_per_m2": -5.59, "asymmetry": 0.63, "Vzz_axis": "at 86° to its shortest bond (to Ti)"}, "Zn": {"Vzz_1e21_V_per_m2": -2.54, "asymmetry": 0.08, "isotope": "67Zn", "quadrupole_coupling_size_MHz": 7.48, "highest_NQR_line_MHz": 2.24}}}, "ground_state": {"method": "r²SCAN", "program": "dft", "energy_above_hull_meV_per_atom": 79, "magnetic_order": "none"}, "notes_on_the_results": {"notes": ["By Löwdin's projections in the DFT code, Pt's d orbitals hold 9.13 electrons, and dxy + dx²−y² − (dxz + dyz)/2 − dz² is +0.01, with z along the axis of Vzz. These counts move charge from anions to cations, so they compare only between sites with like neighbours, and to about 0.03 electron. A positive imbalance makes Vzz more positive, but uneven p orbitals, which aren't counted, often outweigh it.", "The gradient at Pt is what is left of large parts that cancel.", "At Ti and Zn, a coarser mesh of k-points may change the gradient by up to a quarter, or by 0.04 × 10²¹ V/m² where it is small."]}, "run_times": {"this_property": ["r²SCAN single point with electric field gradients (5 atoms, 5,400 k-points): 80 s on 4 vCPUs (Intel Xeon).", "r²SCAN single point with electric field gradients on a coarser k-mesh as a check (5 atoms, 2,560 k-points): 62 s on 4 vCPUs (Intel Xeon).", "r²SCAN single point (5 atoms, 1,296 k-points): 41 s on 4 vCPUs (AMD EPYC).", "Together these used 12 vCPU-minutes."]}}